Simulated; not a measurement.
{"formula": "Ba2ZnN2", "space_group": "I4/mmm", "property": "point defect", "of": {"defect": "interstitial Ba"}, "method": {"name": "r²SCAN supercell at one k-point, searched from several starting structures in PBEsol, relaxed in VASP, given its energies by single points in our DFT code, corrected for its size, and set against HSE06's band edges", "program": "VASP 6.6.1 for the supercells' structures, with our DFT code for their energies, our DFT code for the band edges and the permittivity, and pydefect 0.10.1 for the correction", "known_error": "This sort of defect wasn't checked systematically, but donors' levels deeper than 0.1 eV were 0.4 eV from measured ones on average, and anion vacancies' 0.6 eV; formation energies were 0.5 eV off for Schottky and Frenkel pairs, nearly all in halides, and a like calculation of neutral oxygen vacancies was 0.8 eV off. All those tests but the oxygen vacancies' had VASP's energies for the supercells, and not our DFT code's. The cells weren't relaxed again in our DFT code, which would usually change the energies only slightly."}, "notes": ["Charges from +2 to 0 were calculated, in a supercell of 60 atoms whose images lie 11.8 Å apart. There, at one mean-value k-point, away from Γ, VASP relaxed seven defect structures with PBEsol, and then, with r²SCAN, the best at each charge that the defect held. A relaxation stops, often at its first step in the second functional, once it is predicted to gain under 4 meV more in the first or 8 meV in the second, and that gain is counted. One that runs out of steps may have up to 50 meV left. The size correction (after Kumagai and Oba) uses a static permittivity of 23 to 32 by axis.", "N₂ is taken as no richer than at 1000 K and 1 bar, and all else is at 0 K.", "Only its likeliest places were calculated, so a lower one may have been missed. Only the nearest neighbours are listed, so longer bonds may be left out."], "caution": "Some of these results are doubtful; see the notes after them.", "structure": {"cell": {"a": 4.175, "c": 12.904}, "sites": [["Ba", "4e", 0, 0, 0.3444], ["Zn", "2a", 0, 0, 0], ["N", "4e", 0, 0, 0.1409]], "relaxed_in": "r²SCAN", "starting_structure": "a measured one from the Crystallography Open Database"}, "values": {"host_band_gap_eV": 1.28, "stable_charges": [2, 1, 0], "further_charges_may_be_stable": true, "transition_levels": [{"charges": "+2/+1", "above_valence_band_eV": 1.23, "below_conduction_band_eV": 0.05, "kind": "shallow donor"}, {"charges": "+1/0", "above_valence_band_eV": 1.26, "below_conduction_band_eV": 0.01, "kind": "shallow donor"}], "formation_energy_with_fermi_level_at_valence_band_top_eV": {"+2": 0.7, "+1": 1.93, "0": 3.2}, "formation_energy_with_fermi_level_in_mid_gap_eV": 1.98, "growth_for_these_energies": {"favours_the_defect": "most", "chemical_potentials_from_elements_at_0_K_eV": {"Ba": -0.39}, "in_equilibrium_with": ["solid Ba₁₂N₇ from our own calculations", "solid BaZn₅ from the Materials Project"]}}, "ground_state": {"method": "r²SCAN", "program": "our DFT code", "energy_above_hull_meV_per_atom": 0, "magnetic_order": "none"}, "notes_on_the_results": {"notes": ["Aligned by the mean electrostatic potential, HSE06's valence-band top lies 0.47 eV below r²SCAN's, and its conduction-band bottom 0.14 eV above r²SCAN's, whose gap is 0.66 eV with the supercell's settings. Unless it is said below, a deep level stays put while those edges move, so its depth changes by that edge's shift.", "The formation energies and levels are from single points in our DFT code with r²SCAN, at the same k-point, on the structures that VASP relaxed: the perfect cell's and the defect's at charges of +2, +1 and 0. The elements' energies are our DFT code's too, as the chemical potentials are. The structures, the spins, the orbitals that decide which states count and the band masses are VASP's. So are r²SCAN's own gap and band edges above.", "The level (+2/+1) is shallow: no deeper state of its electron was found by a search that began in PBEsol, and a hydrogen-like model with a calculated band mass of 0.68 free-electron masses binds it by roughly 0.047 eV. The level (+1/0) is shallow: no deeper state of its electron was found by a search that began in PBEsol, and a hydrogen-like model with a calculated band mass of 0.68 free-electron masses binds it by roughly 0.012 eV.", "At a charge of +2, it has 4 N at 2.60 Å and 4 Ba at 3.10 Å.", "From its element at 0 K, whatever else that would form, it costs 0.39 eV less.", "No run was made at a negative charge, since the search stops where PBEsol shows no level of the defect's own for more electrons, so such a state isn't ruled out.", "The remaining notes are on the crystal's structure and ground state.", "At its size, the gap in r²SCAN is typically 20 to 40% too narrow, by our tests, and can be under half the real one."]}, "run_times": {"this_property": ["Our DFT code, r²SCAN single point (5 atoms, 100 k-points): 3 s on 4 vCPUs (Intel Xeon 6975P-C).", "Our DFT code, HSE06 single point with band energies (5 atoms, 147 k-points, bands at 1 k-point): 31 s on 16 vCPUs (AMD EPYC).", "Our DFT code, r²SCAN single point with band energies (5 atoms, 147 k-points, bands at 4 k-points): 6 s on 4 vCPUs (AMD EPYC).", "Our DFT code, r²SCAN DFPT Γ-point phonons, permittivity and Born charges with their ground state (5 atoms, 400 k-points, further k-points of its own for the field's response): 21 s on 16 vCPUs (AMD EPYC).", "pydefect, finite-size charge corrections, 7 runs: 3 s each on 4 vCPUs (AMD EPYC), summing to 21 s.", "Our DFT code, r²SCAN single point, 4 runs (1 k-point): from 25 s (61 atoms) to 61 s (60 atoms) on 4 vCPUs (Intel Xeon), summing to 2.7 min.", "Its runs, timed or not, include those on the perfect crystal, and any on an element, but not those behind its hull of competing phases."]}}